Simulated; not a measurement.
{"formula": "Ca8ZnAl2", "space_group": "C2/m", "property": "electric field gradients and quadrupole couplings", "method": {"name": "r²SCAN", "program": "dft", "known_error": "In our tests on 74 crystals, none a known magnet or with a U, 83 quadrupole couplings lay typically 10% from the measured ones, but small ones can be far off, and in four salts with nearly degenerate d orbitals Fe's Mössbauer splittings were mostly 1.6 to 3 times too large."}, "notes": ["The gradients are for atoms at rest. Vzz is the tensor's principal value of largest size. A coupling is the size of eQVzz/h, for the isotope's tabulated quadrupole moment Q (Stone, IAEA, INDC(NDS)-0833, 2021). A site's number counts its element's sites in the structure's order.", "The gradients are those of the magnetic state, whose order, uneven filling of the orbitals or slight distortion can give a site a gradient or an asymmetry that the structure's symmetry forbids. Where it makes a site's atoms differ, the largest is given. An NQR line leaves out the hyperfine field of that order, which would split it."], "caution": "Some of these results are doubtful; see the notes after them.", "values": {"sites": {"Ca1": {"Vzz_1e21_V_per_m2": 2.39, "asymmetry": 0.41, "isotope": "43Ca", "quadrupole_coupling_size_MHz": 2.35, "highest_NQR_line_MHz": 0.495}, "Ca2": {"Vzz_1e21_V_per_m2": -0.69, "asymmetry": 0.46, "isotope": "43Ca", "quadrupole_coupling_size_MHz": 0.678, "highest_NQR_line_MHz": 0.142}, "Ca3": {"Vzz_1e21_V_per_m2": -0.82, "asymmetry": 0.89, "isotope": "43Ca", "quadrupole_coupling_size_MHz": 0.809, "highest_NQR_line_MHz": 0.159}, "Ca4": {"Vzz_1e21_V_per_m2": 1.57, "asymmetry": 0.82, "isotope": "43Ca", "quadrupole_coupling_size_MHz": 1.54, "highest_NQR_line_MHz": 0.307}, "Zn": {"Vzz_1e21_V_per_m2": -0.31, "asymmetry": 0.77, "isotope": "67Zn", "quadrupole_coupling_size_MHz": 0.915, "highest_NQR_line_MHz": 0.252}, "Al": {"Vzz_1e21_V_per_m2": -1.29, "asymmetry": 0.8, "Vzz_axis": "along b", "isotope": "27Al", "quadrupole_coupling_size_MHz": 4.58, "highest_NQR_line_MHz": 1.25}}}, "structure": {"cell": {"a": 18.761, "b": 5.381, "c": 7.425, "beta": 109.78}, "sites": [["Ca", "4i", 0.0985, 0, 0.4421], ["Ca", "4i", 0.1634, 0, 0.955], ["Ca", "4i", 0.2973, 0, 0.703], ["Ca", "4i", 0.4746, 0, 0.2131], ["Zn", "2a", 0, 0, 0], ["Al", "4i", 0.3205, 0, 0.3012]], "relaxed_in": "r²SCAN", "starting_structure": "a calculated one from the Alexandria database"}, "ground_state": {"method": "r²SCAN", "program": "dft", "energy_above_hull_meV_per_atom": 9, "magnetic_order": "antiferromagnetic", "kind_of_order_is_decided_in_this_method": false}, "notes_on_the_results": {"notes": ["By Löwdin's projections, Al's p orbital along the axis of Vzz holds 1.09 electrons, and the two across it 1.01 each on average. These counts move charge from anions to cations, so they compare only between sites with like neighbours, and to about 0.03 electron. In our tests an imbalance of under 0.2 electron followed the gradient poorly.", "At Ca1, Ca2, Ca3, Ca4 and Zn, a coarser mesh of k-points may change the gradient by up to a quarter, or by 0.04 × 10²¹ V/m² where it is small.", "Where the asymmetry is near 1, Vzz's sign and axis say little.", "The remaining notes are on the crystal's structure and ground state.", "The magnetic order is undecided, since the lowest states are too close to rank with confidence. Each spin is spread over several atoms or lies between them. The spin density's absolute value adds up to 1.68 μB per formula unit, and the moments within atomic spheres, without their signs, to 0.14. The state that counts as parallel spins has a net moment of 0.15 μB per formula unit, though part of that state's own spin density is opposed, so that its absolute value adds up to 0.83. DFT often gives a metal weak moments that the real one lacks, so this one's may not be real."]}, "run_times": {"this_property": ["r²SCAN single point with electric field gradients, 3 runs (22 atoms, spin-polarised): from 9.9 min to 15 min (both of those: 140 k-points) on 16 vCPUs (Intel Xeon), summing to 38 min.", "r²SCAN single point with electric field gradients (22 atoms, 294 k-points, spin-polarised): 36 min on 32 vCPUs (Intel Xeon).", "r²SCAN single point, 2 runs (22 atoms, 150 k-points, spin-polarised): 10 to 34 min each on 16 vCPUs (Intel Xeon).", "Together these used 41 vCPU-hours."]}}